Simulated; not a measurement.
{"formula": "La3ThN4", "space_group": "Cmmm", "property": "plasma frequency and Fermi velocity", "method": {"name": "r²SCAN", "program": "The DFT code and BoltzTraP2 26.3.1", "known_error": "In our tests on 28 metals, its plasma frequencies missed the measured ones by 13% in the median and were mostly too high, most of all in the magnets Fe and FeSn, at 1.7 and 2.6 times the measured."}, "notes": ["BoltzTraP2 interpolated the bands from 1547 irreducible k-points. The sums over the Fermi surface are at 300 K, without spin–orbit coupling. The plasma frequency is Drude's, unscreened. All electrons are taken to have one mean free path λ, which isn't calculated. Correlations that make electrons heavier are left out."], "caution": "The crystal's structure or ground state is in some doubt; see the notes after the results.", "structure": {"cell": {"a": 7.452, "b": 10.519, "c": 3.722}, "sites": [["La", "2a", 0, 0, 0], ["La", "4f", 0.25, 0.25, 0.5], ["Th", "2b", 0.5, 0, 0], ["N", "4h", 0.2653, 0, 0.5], ["N", "4i", 0, 0.2596, 0]], "relaxed_in": "r²SCAN", "starting_structure": "a calculated one from the Alexandria database"}, "values": {"plasma_frequency_eV": 3.89, "rms_fermi_velocity_1e5_m_per_s": 7.12, "resistivity_times_mean_free_path_1e-16_ohm_m2": 23.2, "lowest_plasma_frequency_eV": 3.8, "highest_plasma_frequency_eV": 3.96, "resistivity_times_mean_free_path_along_best_axis_1e-16_ohm_m2": 22.3, "resistivity_times_mean_free_path_along_worst_axis_1e-16_ohm_m2": 24.7}, "ground_state": {"method": "r²SCAN", "program": "dft", "energy_above_hull_meV_per_atom": 7, "magnetic_order": "none"}, "notes_on_the_results": {"notes": ["The plasma frequency is 3.96 eV along c, 3.91 along a and 3.80 along b, with a root mean square of 3.89. On their own k-mesh, these sums have 0.21 states per eV and atom at the Fermi level.", "The resistivity times λ is 22.3 × 10⁻¹⁶ Ω m² along c, 22.8 along a and 24.7 along b, with a harmonic mean of 23.2.", "The remaining notes are on the crystal's structure and ground state.", "The crystal lies 7 meV per atom above another structure of this formula, one built by analogy with a form of La₃UN₄, in space group P2/c."]}, "run_times": {"this_property": ["r²SCAN single point with band energies (8 atoms, 324 k-points, bands at 100 k-points): 24 s on 4 vCPUs (Intel Xeon).", "r²SCAN single point with band energies, 6 runs (8 atoms, 324 k-points): from 6 s (bands at 320 k-points) to 33 s (bands at 1,547 k-points) on 16 vCPUs, summing to 97 s.", "BoltzTraP2, band interpolation and Boltzmann transport, 4 runs (8 atoms, 2 bands): from 4 s (235 irreducible k-points) to 14 s (1,547 irreducible k-points) on 4 vCPUs (AMD EPYC), summing to 27 s.", "Together these used 29 vCPU-minutes."]}}